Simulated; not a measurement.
{"formula": "CaNb2O6", "space_group": "Pbcn", "property": "relaxed structure and ground state", "method": {"name": "r²SCANh", "program": "dft", "in_general": "The crystal is relaxed with density functional theory in a plane-wave PAW code, using r²SCANh, a hybrid of r²SCAN with a tenth of exact exchange, with spin. DFT starts from a learned potential's guess (PET-MAD or PET-OMat) where that lies near the starting structure, and from the starting structure too where the guess goes far. A few collinear magnetic orders are tried wherever a moment survives, and the relaxation keeps the starting symmetry unless such an order lowers it. All this is at 0 K, for perfectly ordered crystals, without zero-point energy, spin–orbit coupling, a Hubbard U or long-range dispersion forces. Here r²SCAN relaxes each crystal first and searches its magnetic orders. r²SCANh then relaxes it again on a coarser k-mesh, and its energy is corrected to the usual mesh by the change that r²SCAN shows between the two. That leaves an error of about 2 meV per atom in an insulator, and up to 20 in a metal. Where both functionals give a crystal no moments and a gap of over 0.15 eV, and r²SCAN shows that the coarser mesh displaces its structure, that is corrected in the same way."}, "values": {"volume_Å3_per_atom": 12.49, "density_g_per_cm3": 4.76, "formation_energy_eV_per_atom": -3.141, "band_gap_eV": 5.14, "least_direct_gap_eV": 5.23, "magnetic_order": "none"}, "structure": {"cell": {"a": 14.97, "b": 5.77, "c": 5.204}, "sites": [["Ca", "4c", 0, 0.222, 0.25], ["Nb", "8d", 0.1651, 0.3141, 0.7009], ["O", "8d", 0.0885, 0.0993, 0.5959], ["O", "8d", 0.0999, 0.4304, 0.9916], ["O", "8d", 0.2429, 0.3601, 0.3764]], "relaxed_in": "r²SCANh", "starting_structure": "a measured one from the Crystallography Open Database", "before_relaxation": {"space_group": "Pbcn", "cell": {"a": 14.926, "b": 5.752, "c": 5.204}, "sites": [["Ca", "4c", 0, 0.2244, 0.25], ["Nb", "8d", 0.1653, 0.3166, 0.7013], ["O", "8d", 0.0893, 0.0997, 0.596], ["O", "8d", 0.1003, 0.428, 0.9944], ["O", "8d", 0.2424, 0.3649, 0.3734]]}}, "measured": ["Measured at an unlisted temperature: a = 14.926 Å, b = 5.752 Å and c = 5.204 Å (Cummings and Simonsen, American Mineralogist 55, 90, 1970; COD 9000191). The relaxed volume is 0.6% larger. In the measured cell, the relaxed fractional coordinates put every atom within 0.04 Å of its measured place."], "notes_on_the_results": {"notes": ["Relaxed CaNb₂O₆: space group Pbcn, 36 atoms in the primitive cell, 12.49 Å³ per atom, 4.76 g/cm³", "Neighbours: Ca has 8 O (4 at 2.34, 2 at 2.42 and 2 at 2.80 Å). Nb has 6 O (5 at 1.77 to 2.08 and 1 at 2.39 Å) [NbO₆ octahedron, uneven bonds, angles 71 to 104°]. O1 has 1 Nb at 1.77 Å and 2 Ca at 2.34 and 2.42 Å. O2 has 2 Nb at 1.92 and 2.08 Å (115° apart) and 2 Ca at 2.34 and 2.80 Å. O3 has 3 Nb (1 at 1.93, 1 at 2.07 and 1 at 2.39 Å, the nearest two 136° apart). The shortest Nb–Nb distance is 3.37 Å, Ca–Nb 3.45 Å and Ca–Ca 3.65 Å.", "Formation energy: −3.141 eV per atom, from fcc Ca (space group Fm-3m), bcc Nb (space group Im-3m) and O₂ molecules.", "Magnetism: no moments.", "r²SCAN had relaxed the crystal to 12.58 Å³ per atom.", "Band gap (r²SCANh): 5.14 eV, indirect, from a point near k = (0, 0, 0.32) to Γ. The least direct gap is 5.23 eV, at Γ. On this structure r²SCAN's gap is 4.27 eV, and its least direct gap is 4.36 eV. Here k is in the reciprocal axes of the conventional cell."]}, "run_times": {"this_calculation": ["r²SCAN single point, 3 runs (36 atoms): from 9 s (100 k-points) to 17 s (24 k-points, spin-polarised) on 16 vCPUs (AMD EPYC), summing to 36 s.", "r²SCAN single point (36 atoms, 9 k-points): 15 s on 4 vCPUs (AMD EPYC).", "r²SCAN relaxation (36 atoms, 24 k-points, 8 steps): 72 s on 16 vCPUs (Intel Xeon).", "r²SCANh relaxation (36 atoms, 9 k-points, 4 steps): 4.8 min on 16 vCPUs (AMD EPYC).", "r²SCAN single point with band energies, 2 runs (36 atoms, 24 k-points): 6 s (bands at 11 k-points) and 12 s (bands at 48 k-points) on 16 vCPUs (AMD EPYC).", "r²SCANh single point with band energies (36 atoms, 12 k-points, bands at 1 k-point): 58 s on 16 vCPUs (AMD EPYC).", "Together these used 2.1 vCPU-hours."]}}